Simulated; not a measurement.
{"material": "amorphous Fe₃₉Co₃₁B₂₀Si₁₀", "nominal_atomic_percent": {"B": 20.0, "Co": 31.0, "Fe": 39.0, "Si": 10.0}, "how_its_cells_were_made": "The learned potential PET-OMat-S 1.0 cooled 4 melts of about 100 atoms (starting temperature 2600 to 2900 K) at 72 to 79 K/ps, with its pressure corrected to DFT's, to 45% of their starting temperature, and then to 300 K in a few ps. VASP, in r²SCAN at one k-point, with collinear spin from a ferromagnetic start, then relaxed each glass's atoms and volume at 0 K. So fast a quench leaves more disorder than a real glass has, and the composition may really crystallise or unmix.", "cell": "Number 4 of 4. One cell's values scatter about the glass's.", "atoms_in_the_cell": {"B": 20, "Co": 32, "Fe": 40, "Si": 10}, "structure": {"method": "A learned potential's quench, relaxed in r²SCAN by VASP.", "cubic_cell_side_angstrom": 10.118, "positions_angstrom": {"B": [[3.5, 3.88, 3.19], [0.13, 5.13, 4.02], [2.81, 6.69, 3.66], [8.05, 1.08, 7.12], [2.88, 6.34, 7.09], [2.29, 2.21, 0.43], [6.19, 5.22, 2.06], [0.44, 8.77, 2.04], [9.82, 7.52, 7.94], [8.97, 1.09, 4.04], [9.33, 9.57, 0.95], [4.23, 9.04, 4.23], [5.72, 2.33, 4.35], [7.3, 3.61, 9.56], [7.1, 8.05, 2.71], [4.32, 2.14, 6.97], [2.57, 9.3, 8.15], [8.5, 2.47, 9.94], [5.65, 0.64, 1.96], [0.61, 7.04, 1.33]], "Co": [[9.95, 1.66, 5.82], [1.82, 4.99, 2.86], [7.87, 0.01, 5.39], [4.45, 0.48, 8.28], [3.77, 5.22, 4.65], [8.1, 8.21, 9.36], [7.49, 7.49, 6.95], [2.34, 2.01, 6.86], [8.73, 9.4, 3.08], [5.05, 6.1, 6.65], [3.48, 9.89, 6.08], [0.99, 5.65, 7.69], [4.42, 0.86, 3.52], [9.89, 6.54, 9.7], [6.22, 7.1, 1.19], [3.34, 3.78, 1.03], [1.59, 5.95, 5.29], [6.66, 9.68, 7.71], [4.74, 8.94, 2.0], [7.65, 6.13, 3.02], [3.77, 5.41, 8.83], [9.52, 4.37, 5.72], [0.16, 7.13, 3.39], [2.07, 8.59, 4.16], [9.17, 9.42, 7.32], [2.28, 1.02, 8.98], [4.19, 5.66, 2.21], [1.91, 3.59, 9.08], [9.96, 2.92, 3.42], [5.58, 9.16, 9.79], [3.95, 1.11, 0.89], [3.12, 4.29, 6.86]], "Fe": [[3.56, 7.49, 5.48], [2.07, 7.29, 9.05], [10.11, 1.69, 8.68], [3.84, 2.66, 4.92], [4.13, 8.04, 7.92], [4.12, 2.82, 9.03], [9.65, 6.87, 5.87], [7.61, 2.5, 5.43], [6.25, 9.49, 3.79], [2.39, 7.56, 1.88], [6.06, 6.98, 8.84], [8.19, 0.45, 9.36], [7.75, 3.66, 1.56], [9.65, 5.22, 1.84], [5.43, 7.04, 3.83], [5.91, 4.33, 3.92], [0.58, 3.12, 1.14], [7.72, 5.67, 0.13], [8.38, 3.14, 7.65], [9.63, 4.2, 9.47], [0.46, 9.07, 9.25], [6.39, 1.78, 0.35], [8.77, 7.62, 1.42], [5.52, 4.6, 0.2], [7.27, 5.47, 5.7], [7.17, 9.59, 1.29], [5.68, 0.92, 5.83], [7.16, 1.67, 3.13], [1.65, 3.56, 4.88], [1.09, 0.52, 0.85], [8.97, 1.4, 1.53], [1.8, 5.46, 0.44], [6.46, 4.73, 8.05], [3.07, 9.19, 0.05], [1.5, 8.04, 6.81], [0.64, 0.57, 3.15], [5.15, 2.88, 2.21], [6.3, 2.06, 7.99], [10.1, 9.2, 5.04], [2.36, 2.22, 2.68]], "Si": [[5.45, 3.77, 6.19], [8.68, 5.67, 7.78], [4.12, 7.07, 0.31], [7.89, 7.84, 4.64], [0.68, 3.44, 7.23], [8.23, 4.18, 3.86], [2.09, 1.0, 4.79], [1.11, 0.18, 7.06], [5.64, 8.53, 5.96], [2.69, 9.86, 2.41]]}}, "density": {"method": "The volume that VASP's r²SCAN gave after the learned potential's quench.", "known_error": "Against 31 measured amorphous metals it was 3% high on average, and its root-mean-square error in a change was 9%.", "g_per_cm3": 7.4}}